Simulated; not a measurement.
{"title": "H₂O breaking the Ge–Ge back bond of (*Ge)₃GeCl, on Ge(111), with one H on each top Ge atom", "sort": "cleavage of a back bond", "process": "chemical etching, by neutral molecules or atoms in a vacuum, with no ions, light or solvent", "equation": "(*Ge)₃GeCl + H₂O(g) → (*Ge)₂GeCl(OH) + *GeH", "notation": "A star marks an atom that is bound to the rest of the solid, a dot a dangling bond, and (g) one molecule or atom in the gas.", "surface": "Ge(111), with one H on each top Ge atom. On the reacting Ge atom, Cl took the place of H.", "molecules": ["H₂O, water"], "series": [{"series": "A molecule breaks one of a surface atom's bonds (the proton's relay: none; the surface: Ge(111), with one H on each top Ge atom; the site: 1; the bond: to *Ge (a back bond); the atom's end groups: Cl; the atom's bonds to the solid: 3)", "what_changes": "the etchant", "here": "H₂O"}, {"series": "A molecule breaks one of a surface atom's bonds (the etchant: H₂O; the proton's relay: none; the surface: Ge(111), with one H on each top Ge atom; the site: 1; the bond: to *Ge (a back bond); the atom's bonds to the solid: 3)", "what_changes": "the atom's end groups", "here": "Cl"}, {"series": "A molecule breaks one of a surface atom's bonds (the etchant: H₂O; the proton's relay: none; the atom's end groups: Cl; the atom's bonds to the solid: 3; the kind of bond: one to the solid)", "what_changes": "the surface and its site, and where an atom has unlike bonds the one that breaks", "here": "Ge(111), with one H on each top Ge atom; site 1; (*Ge)₃GeCl; bond to *Ge (a back bond)"}], "method": {"slab": "The slab was cut from the bulk crystal, with 3 bilayers and an H-capped back. The lowest bilayer and its H are held. For this record DFT relaxed all but the 27 held atoms of the slab's 72 (Ge₅₄H₁₇Cl), in a periodic cell of 12.00 by 12.00 Å at 120° (1.25 nm²) that is 27.5 Å high.", "dft": "Plane-wave PAW DFT, with a cutoff of 540 eV (around which the plane waves fade out), a 2×2 mesh of k-points shifted from Γ by 0.5 and 0.5 of a step, Gaussian smearing of 0.01 eV and a dipole correction. Each gas is one molecule in a box, at the same cutoff. Structures were converged on r²SCAN+rVV10's own forces, to 0.03 eV/Å unless a doubt says otherwise, by our optimiser, in which a learned potential only chooses the next point. Each energy is then a single point with a search for lower electronic states, magnetic ones included. The values in HSE06-D3(BJ), rev-vdW-DF2, RPBE and ωB97M-V are such single points on r²SCAN+rVV10's structures, and not those methods' own minima or saddles. RPBE has no dispersion term, so can put a state that dispersion binds, as it does a large adsorbed molecule, far too high.", "search": "Paths were searched with the potential PET-MAD (PET-MAD-S 1.6, learned from r²SCAN without spin), with D3(BJ) added. From 3 choices of reacting atoms it relaxed 99 poses with the bonds half made, tried to climb from 5 of them to saddles, and drove the bonds from 10 other starts, and found 15 paths, repeats included. 2 of the lowest paths were then tried in DFT. The record gives one that runs downhill from the gas if there is one, and otherwise the lowest, preferring those without side reactions. Each saddle has a negative curvature in DFT, and was followed down on both sides. A lower path, or another reaction altogether, may exist. Any barrier between the gas and the path's start wasn't searched for in DFT. Beside those counts, a second search from 25 new starts, with another learned potential, offered DFT one further path. The lowest product was also sought by a second search, from new starts.", "zero_point_terms": "They are harmonic, from the vibrations of 13 atoms at and around the reacting bonds, with all the others held.", "warnings": "The optimiser's points go through the program's interface for dynamics, which can warn of a trajectory's energy whenever the search jumps to an unrelated structure. A real change of electronic state at a given structure shows against its single point, and is then listed as a doubt."}, "known_errors": ["Where 17 saddles from the same search were set against experiments, mostly for small molecules on silicon and metals, r²SCAN+rVV10's energy from the gas was off by 0.38 eV on average (70% of their mean size), and too low in 16. Against seven measured activation energies of eliminations from silanes, halodisilanes and germanes in the gas, r²SCAN+rVV10 with zero-point terms was off by 0.18 eV on average (8%), and missed our mark on the changes between like reactions (0.28 eV off, or about 100% of their mean size). On those molecules ωB97M-V (7%) and CCSD(T) (5%) met our marks. The highest step of one atom's removal didn't predict the measured activation energies of eight whole etches of Si and SiO₂, and missed our mark. Three of those, all by halogens or their atoms, had a stage for which no path to a stable product was found, and the other five were off by 0.8 eV on average (about 80%).", "In a random 44 steps with a whole barrier, a harder search from another seed moved that by a mean 0.04 eV (3%), and lowered no highest saddle by over 0.05 eV, but in two it found only a barrier 0.3 or 0.5 eV (5 or 48%) higher. Of eight with a partial or stray path, it lowered one by 1.05 eV (75% of those barriers' mean). Of 11 with no barrier, it gave a saddle in one. ", "Energies are electronic ones, extrapolated to no smearing, with no zero-point, thermal or entropy terms and no spin–orbit coupling. They hold for this slab and coverage, and the slab's size wasn't varied for this case."], "reacting_bonds": {"mechanism_searched": "The reacting Ge atom gains OH, and the Ge atom from which it parts gains H.", "site_and_mechanism": "directly", "bonds_to_form": ["Ge46–O73", "Ge39–H74"], "bonds_to_break": ["O73–H74", "Ge46–Ge39"]}, "outcome": "One saddle was found on the path.", "values": [{"quantity": "barrier", "definition": "The energy of the saddle less that of the path's start.", "eV": {"r²SCAN+rVV10": 2.16, "HSE06-D3(BJ)": 2.36, "rev-vdW-DF2": 2.15, "RPBE": 2.49, "ωB97M-V": 2.36}, "agreement": "The slab's 4 methods with dispersion span 0.21 eV, or 10% of r²SCAN+rVV10's value.", "zero_point_term_to_add_eV": {"r²SCAN+rVV10": -0.13}}, {"quantity": "saddle's energy from the gas", "definition": "The energy of the saddle less that of the reactants apart. It's negative where the saddle lies below the gas's level.", "eV": {"r²SCAN+rVV10": 1.94, "HSE06-D3(BJ)": 2.14, "rev-vdW-DF2": 1.95, "RPBE": 2.47, "ωB97M-V": 2.15}, "agreement": "The slab's 4 methods with dispersion agree on the sign, and span 0.21 eV, or 11% of r²SCAN+rVV10's value. RPBE, without dispersion, has the same sign as r²SCAN+rVV10.", "zero_point_term_to_add_eV": {"r²SCAN+rVV10": -0.07}}, {"quantity": "reverse barrier", "definition": "The energy of the saddle less that of the path's end.", "eV": {"r²SCAN+rVV10": 1.18, "HSE06-D3(BJ)": 1.2, "rev-vdW-DF2": 1.11, "RPBE": 1.15, "ωB97M-V": 1.34}, "agreement": "The slab's 4 methods with dispersion span 0.23 eV, or 19% of r²SCAN+rVV10's value.", "zero_point_term_to_add_eV": {"r²SCAN+rVV10": -0.07}}, {"quantity": "adsorption energy", "definition": "The energy of the path's start less that of the reactants apart. It's negative where the gas binds, before it reacts. Only places near the reacting sites were searched.", "eV": {"r²SCAN+rVV10": -0.22, "HSE06-D3(BJ)": -0.22, "rev-vdW-DF2": -0.2, "RPBE": -0.02, "ωB97M-V": -0.21}, "agreement": "The slab's 4 methods with dispersion agree on the sign, and span 0.02 eV, or 9% of r²SCAN+rVV10's value.", "zero_point_term_to_add_eV": {"r²SCAN+rVV10": 0.05}}, {"quantity": "reaction energy", "definition": "The energy of the path's end less that of the reactants apart. It's negative where the step releases energy. The product is the minimum in which this path ends, and may not be the lowest.", "eV": {"r²SCAN+rVV10": 0.76, "HSE06-D3(BJ)": 0.94, "rev-vdW-DF2": 0.83, "RPBE": 1.31, "ωB97M-V": 0.81}, "agreement": "The slab's 4 methods with dispersion agree on the sign, and span 0.18 eV, or 24% of r²SCAN+rVV10's value. RPBE, without dispersion, has the same sign as r²SCAN+rVV10.", "zero_point_term_to_add_eV": {"r²SCAN+rVV10": 0.0}}], "rate_constants": {"about": "log₁₀ of rates in s⁻¹ over one saddle at one site, by harmonic transition-state theory. Each takes its method's energies, and r²SCAN+rVV10's quantum vibrations of the atoms that the zero-point terms cover, with those under 50 cm⁻¹ raised to that. The spread is that of the methods with dispersion. It isn't the whole error, since tunnelling, other paths, anharmonic motion and the other atoms' entropy are left out. None is given where a barrier is too low for the theory, or from a molecule that the method binds by under 3kT. They haven't been checked against measurements, and aren't rates of growth or etching.", "tables": [{"of": "From the gas over the saddle. It's for a free site and an ideal gas at 1 Torr, and holds while adsorbed molecules mostly desorb again. None is given where they would mostly fill the site.", "rates": [{"celsius": 25, "log10_per_second": {"r²SCAN+rVV10": -29.2, "HSE06-D3(BJ)": -32.6, "rev-vdW-DF2": -29.3, "RPBE": -38.1, "ωB97M-V": -32.7}, "spread_in_decades": 3.5}, {"celsius": 250, "log10_per_second": {"r²SCAN+rVV10": -15.8, "HSE06-D3(BJ)": -17.7, "rev-vdW-DF2": -15.8, "RPBE": -20.8, "ωB97M-V": -17.8}, "spread_in_decades": 2.0}, {"celsius": 600, "log10_per_second": {"r²SCAN+rVV10": -8.4, "HSE06-D3(BJ)": -9.6, "rev-vdW-DF2": -8.5, "RPBE": -11.5, "ωB97M-V": -9.6}, "spread_in_decades": 1.2}]}, {"of": "From the path's start over the saddle. The molecule can desorb instead, so this doesn't rank gases by how readily they react.", "rates": [{"celsius": 25, "log10_per_second": {"r²SCAN+rVV10": -23.3, "HSE06-D3(BJ)": -26.8, "rev-vdW-DF2": -23.2, "RPBE": null, "ωB97M-V": -26.7}, "spread_in_decades": 3.6}, {"celsius": 250, "log10_per_second": {"r²SCAN+rVV10": -8.8, "HSE06-D3(BJ)": -10.8, "rev-vdW-DF2": -8.7, "RPBE": null, "ωB97M-V": -10.8}, "spread_in_decades": 2.1}]}, {"of": "Backwards from the path's end over the saddle.", "rates": [{"celsius": 25, "log10_per_second": {"r²SCAN+rVV10": -6.0, "HSE06-D3(BJ)": -6.4, "rev-vdW-DF2": -4.9, "RPBE": -5.6, "ωB97M-V": -8.6}, "spread_in_decades": 3.7}, {"celsius": 250, "log10_per_second": {"r²SCAN+rVV10": 2.2, "HSE06-D3(BJ)": 2.0, "rev-vdW-DF2": 2.8, "RPBE": 2.4, "ωB97M-V": 0.7}, "spread_in_decades": 2.1}, {"celsius": 600, "log10_per_second": {"r²SCAN+rVV10": 6.5, "HSE06-D3(BJ)": 6.4, "rev-vdW-DF2": 6.9, "RPBE": 6.7, "ωB97M-V": 5.6}, "spread_in_decades": 1.3}]}]}, "notes": ["A separate search over sites and conformers found no product of this equation alone that lies more than 0.05 eV below this path's."], "states": {"about": "All of these are r²SCAN+rVV10's, unless a key names another method. An atom's number is its place in the cell, and a bonded neighbour is any atom within about 1.3 times the sum of the covalent radii, which at a saddle can be a mere contact. Energies count from the surface before the step, with any arriving gas far away. An imaginary wavenumber is from DFT's curvature along a direction that the optimiser's model gave, so its size is a lower limit. Stiff vibrations are the harmonic ones above 1300 cm⁻¹, of the atoms around the reacting bonds alone. Bader's charges are left out where their basins were doubtful, and on a slab with covalent bonds between like atoms, where their signs can mislead. Löwdin's are on another scale, and are too positive by the electrons that their orbitals miss, as their mean shows. A slab's gap and edges are those of the whole thin slab at its k-points, surface states and underside included, so they aren't the material's own. Those points omit Γ, so they can overstate even the slab's gap, and serve only to compare states. Where a molecule has no bound empty level, its LUMO is a state of its box. The dipole is the whole cell's, and is positive where its positive end is on top.", "in_order": [{"state": "the surface before the step", "is": "a minimum", "lengths_Å": {"Ge46–Ge39": 2.44}, "stiff_vibrations_per_cm": [2050, 2054], "bonded_neighbours_Å": {"Ge39": "Ge54 2.44, Ge48 2.44, Ge46 2.44, Ge30 2.44", "Ge46": "Cl72 2.20, Ge40 2.44, Ge39 2.44, Ge37 2.44"}, "loewdin_charges_e": {"Ge39": 0.01, "Ge46": 0.32, "mean of all atoms": 0.03}, "gap_eV": {"r²SCAN+rVV10": 1.48, "HSE06-D3(BJ)": 1.82}, "band_edges_from_the_vacuum_eV": {"r²SCAN+rVV10": {"highest_filled": -4.99, "lowest_empty": -3.51}, "HSE06-D3(BJ)": {"highest_filled": -5.16, "lowest_empty": -3.34}}, "dipole_e_Å": -0.2}, {"state": "the arriving gas", "is": "a molecule of H₂O", "lengths_Å": {"O73–H74": 0.96}, "stiff_vibrations_per_cm": [1642, 3811, 3913], "bonded_neighbours_Å": {"O73": "H74 0.96, H75 0.96", "H74": "O73 0.96"}, "loewdin_charges_e": {"O73": -0.73, "H74": 0.43, "mean of all atoms": 0.04}, "homo_lumo_gap_eV": {"r²SCAN+rVV10": 7.22, "HSE06-D3(BJ)": 7.97}}, {"state": "the path's start", "is": "a minimum", "energy_eV": -0.22, "lengths_Å": {"Ge46–O73": 4.56, "Ge39–H74": 4.84, "O73–H74": 0.96, "Ge46–Ge39": 2.44}, "stiff_vibrations_per_cm": [1647, 2072, 2089, 3723, 3871], "bonded_neighbours_Å": {"Ge39": "Ge54 2.44, Ge48 2.44, Ge46 2.44, Ge30 2.45", "Ge46": "Cl72 2.23, Ge40 2.44, Ge39 2.44, Ge37 2.44", "O73": "H74 0.96, H75 0.97", "H74": "O73 0.96"}, "loewdin_charges_e": {"Ge39": 0.01, "Ge46": 0.3, "O73": -0.73, "H74": 0.42, "mean of all atoms": 0.03}, "gap_eV": {"r²SCAN+rVV10": 1.48, "HSE06-D3(BJ)": 1.82}, "dipole_e_Å": -0.09}, {"state": "the saddle", "is": "a saddle", "energy_eV": 1.94, "lengths_Å": {"Ge46–O73": 1.9, "Ge39–H74": 1.7, "O73–H74": 1.27, "Ge46–Ge39": 3.32}, "angles_deg": {"H74–O73–Ge46": 83, "Ge39–Ge46–O73": 62, "O73–H74–Ge39": 170, "Ge46–Ge39–H74": 35}, "imaginary_wavenumber_per_cm": 871, "stiff_vibrations_per_cm": [1328, 2016, 2040, 3723], "bonded_neighbours_Å": {"Ge39": "H74 1.70, Ge30 2.40, Ge48 2.42, Ge54 2.42", "Ge46": "O73 1.90, Cl72 2.22, Ge37 2.44, Ge40 2.46", "O73": "H75 0.97, Ge46 1.90", "H74": "Ge39 1.70"}, "loewdin_charges_e": {"Ge39": -0.18, "Ge46": 0.64, "O73": -0.63, "H74": 0.2, "mean of all atoms": 0.03}, "gap_eV": {"r²SCAN+rVV10": 1.44, "HSE06-D3(BJ)": 1.78}, "dipole_e_Å": -0.06}, {"state": "the path's end", "is": "a minimum", "energy_eV": 0.76, "lengths_Å": {"Ge46–O73": 1.8, "Ge39–H74": 1.55, "O73–H74": 2.38, "Ge46–Ge39": 3.34}, "stiff_vibrations_per_cm": [1950, 2066, 2070, 3783], "bonded_neighbours_Å": {"Ge39": "H74 1.55, Ge30 2.40, Ge54 2.41, Ge48 2.41", "Ge46": "O73 1.80, Cl72 2.25, Ge40 2.47, Ge37 2.47", "O73": "H75 0.96, Ge46 1.80", "H74": "Ge39 1.55"}, "loewdin_charges_e": {"Ge39": 0.16, "Ge46": 0.71, "O73": -0.73, "H74": -0.08, "mean of all atoms": 0.03}, "gap_eV": {"r²SCAN+rVV10": 1.55, "HSE06-D3(BJ)": 1.89}, "dipole_e_Å": -0.13}]}, "structures": {"about": "Positions in Å of the reacting groups and the atoms that hold them, with the vacuum along +z. The minima and saddles are r²SCAN+rVV10's. The slab is periodic in its plane, so two bonded atoms may be printed a cell apart.", "the path's start": "Ge30 4.00 4.61 11.62; Ge37 1.98 8.10 14.04; Ge39 4.00 4.58 14.07; Ge40 6.03 8.10 14.04; Ge46 4.01 6.93 14.73; Ge48 6.03 3.45 14.85; Ge54 1.99 3.45 14.86; Cl72 4.01 6.99 16.96; O73 3.90 3.81 18.06; H74 4.48 3.80 18.83; H75 3.91 4.73 17.78", "the saddle": "Ge30 4.01 4.63 11.58; Ge37 1.90 8.16 14.13; Ge39 4.02 4.66 13.98; Ge40 6.07 8.15 14.15; Ge46 3.97 7.69 15.34; Ge48 5.95 3.43 14.75; Ge54 2.08 3.43 14.76; Cl72 4.04 8.99 17.14; O73 3.82 6.19 16.51; H74 4.03 5.54 15.44; H75 4.53 6.19 17.17", "the path's end": "Ge30 4.00 4.53 11.49; Ge37 1.97 8.17 14.17; Ge39 4.01 4.51 13.88; Ge40 6.05 8.18 14.17; Ge46 4.01 7.49 15.39; Ge48 6.00 3.52 14.81; Ge54 2.01 3.53 14.81; Cl72 4.01 8.81 17.20; O73 4.00 5.97 16.35; H74 4.01 6.06 13.98; H75 4.00 6.22 17.28"}, "run_times": ["r²SCAN+rVV10 relaxation, with the learned potential PET-MAD choosing the steps, 7 runs (72 to 75 atoms): 47 to 220 s each on 16 vCPUs (AMD EPYC, Intel Xeon).", "r²SCAN+rVV10 single point, with a search for lower electronic states, 10 runs (72 to 75 atoms): 120 to 498 s each on 16 vCPUs (AMD EPYC, AMD EPYC 9755, Intel Xeon).", "search for the step's paths with the learned potential PET-MAD and D3(BJ) (75 atoms): 370 s on 16 vCPUs (Intel Xeon).", "starts for a second search with the learned potential PET-MAD and D3(BJ) (75 atoms): 201 s on 8 vCPUs (AMD EPYC).", "searches for saddles and their ends with a learned potential, and not DFT (75 atoms): 9 s on one shared H100.", "single points on a second search's paths with the learned potential PET-MAD and D3(BJ) (75 atoms): 28 s on 4 vCPUs (AMD EPYC).", "r²SCAN+rVV10 relaxation of a molecule in the DFT code, with the learned potential PET-MAD choosing the steps (3 atoms): 9 s on 8 vCPUs (AMD EPYC).", "r²SCAN+rVV10 single point of a molecule in the DFT code, with a search for lower electronic states (3 atoms): 13 s on 8 vCPUs (AMD EPYC).", "r²SCAN+rVV10 search for saddles and their ends in the DFT code, with the learned potential PET-MAD choosing the steps (75 atoms): 793 s on 16 vCPUs (AMD EPYC).", "search for the lowest product with the learned potential PET-MAD and D3(BJ) (75 atoms): 260 s on 16 vCPUs (AMD EPYC).", "first guesses at the step's saddles with the learned potential PET-MAD and D3(BJ) (75 atoms): 156 s on 16 vCPUs (AMD EPYC).", "relaxations with a learned potential, and not DFT (75 atoms): 12 s on one shared H100.", "checks of the proposed structures with the learned potential PET-MAD and D3(BJ) (75 atoms): 18 s on 8 vCPUs (AMD EPYC).", "rev-vdW-DF2 single point of a molecule in the DFT code, with a search for lower electronic states (3 atoms): 9 s on 8 vCPUs (AMD EPYC).", "RPBE single point of a molecule in the DFT code, with a search for lower electronic states (3 atoms): 6 s on 8 vCPUs (AMD EPYC).", "HSE06-D3(BJ) single point of a molecule in the DFT code, with a search for lower electronic states (3 atoms): 11 s on 8 vCPUs (AMD EPYC).", "ωB97M-V single point of a molecule in the DFT code, with a search for lower electronic states (3 atoms): 30 s on 8 vCPUs (AMD EPYC).", "rev-vdW-DF2 single point, with a search for lower electronic states (72 atoms): 69 s on 16 vCPUs (AMD EPYC).", "RPBE single point, with a search for lower electronic states (72 atoms): 77 s on 16 vCPUs (AMD EPYC).", "HSE06-D3(BJ) single point, with a search for lower electronic states (72 atoms): 840 s on 16 vCPUs (AMD EPYC).", "ωB97M-V single point, with a search for lower electronic states (72 atoms): 3,341 s on 16 vCPUs (Intel Xeon).", "rev-vdW-DF2 single points on 3 structures in the DFT code, with a search for lower electronic states (75 atoms): 470 s on 16 vCPUs (Intel Xeon).", "RPBE single points on 3 structures in the DFT code, with a search for lower electronic states (75 atoms): 416 s on 16 vCPUs (Intel Xeon).", "HSE06-D3(BJ) single points on 3 structures in the DFT code, with a search for lower electronic states (75 atoms): 2,415 s on 16 vCPUs (AMD EPYC).", "ωB97M-V single points on 3 structures in the DFT code, with a search for lower electronic states (75 atoms): 8,377 s on 16 vCPUs (AMD EPYC).", "r²SCAN+rVV10 force constants by finite differences in the DFT code, 4 runs (72 to 75 atoms): 1,091 to 3,444 s each on 16 vCPUs (AMD EPYC, Intel Xeon).", "r²SCAN+rVV10 force constants by finite differences in the DFT code (3 atoms): 32 s on 8 vCPUs (AMD EPYC)."]}